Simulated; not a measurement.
{"formula": "C8H8Br2O6", "space_group": "P2_1/c", "property": "relaxed structure and formation energy", "method": {"name": "r²SCAN+rVV10", "program": "dft", "known_error": "On molecular and organic crystals with hydrogen in our tests, none with a Hubbard U, it put 14 formation energies 0.1 eV per atom below their measured enthalpies, and made volumes 5% too small, on average. Its competing phases and elements may have used any of our builds. Put on one zero, their energies agreed within 0.13 meV per atom in nine of ten, but about one magnetic run in fifty ended in another state."}, "notes": ["DFT took every step of the relaxation. No distortion of lower symmetry was looked for, except any that an order of spins or orbitals brings, so the crystal may be unstable against one.", "The hull is built from a list of measured and predicted phases of these elements, in the same method. Most of those were relaxed by a learned potential and then loosely by DFT, which in a few left the potential's cell as it was.", "The formation energy leaves out zero-point energy, which matters with so much hydrogen.", "The cohesive energy is relative to free atoms, and not to free molecules.", "An organic compound can lie far above the hull and still keep, since its bonds change only over high barriers.", "The groups are judged by their atoms' distances, and leave out bonds to metals.", "A label such as C1 counts that element's sites, in the structure's order.", "The formation energy is relative to graphite, H₂ molecules, O₂ molecules and solid Br₂.", "Our list of phases has no other structure of this formula, so none was compared.", "In a crystal of molecules, the gap in r²SCAN+rVV10 was typically 35 to 45% narrower than by G₀W₀ in our tests."], "caution": "Some of these results are doubtful; see the notes after them.", "values": {"formation_energy_eV_per_atom": -0.581, "energy_above_hull_meV_per_atom": 161, "cohesive_energy_eV_per_atom": 4.77, "band_gap_eV": 2.92, "gap_is_direct": true, "least_direct_gap_eV": 2.92, "density_g_per_cm3": 2.3, "volume_Å3_per_atom": 10.83, "magnetic_order": "none", "covalent_groups_of_non_metals_per_formula_unit": {"C8H4Br2O4": 1, "H2O": 2}, "dimensions_of_bonding": 0, "is_polar": false, "nearest_neighbours_Å": {"H–O": 0.97, "C–H": 1.08, "C–O": 1.23, "C–C": 1.38, "C–Br": 1.9}, "neighbours": {"C1": "1 H at 1.08 Å and 2 C at 1.38 and 1.40 Å (C–C–C 121°)", "C2": "2 C at 1.38 and 1.40 Å (120° apart) and 1 Br at 1.90 Å", "C3": "3 C (2 at 1.40 and 1 at 1.49 Å)", "C4": "2 O at 1.23 and 1.31 Å (123° apart) and 1 C at 1.49 Å", "H1": "1 C at 1.08 Å", "H2": "1 O at 1.04 Å, facing 1 O at 1.48 Å (O–H···O 169°)", "H3 and H4": "1 O at 0.97 Å, facing 1 O at 1.88 Å (O–H···O 159 to 161°)", "O1": "1 H at 1.04 Å and 1 C at 1.31 Å", "O2": "1 C at 1.23 Å", "O3": "2 H at 0.97 Å (108° apart)", "Br": "1 C at 1.90 Å"}, "lowest_mixture_of_other_formulas": [{"formula": "(H3O)Br", "space_group": "R3m", "share_of_atoms": 0.312, "formation_energy_eV_per_atom": -0.827, "structure_is_from": "the Materials Project"}, {"formula": "C", "share_of_atoms": 0.271}, {"formula": "(H3O)Br·2H2O", "space_group": "Cc", "share_of_atoms": 0.229, "formation_energy_eV_per_atom": -0.978, "structure_is_from": "the Materials Project"}, {"formula": "CO2", "space_group": "Pa-3", "share_of_atoms": 0.188, "formation_energy_eV_per_atom": -1.384, "structure_is_from": "the Materials Project"}], "energy_above_that_mixture_meV_per_atom": 161}, "measured": ["The calculation began from the structure of COD 2219311 (Song et al., Acta Crystallographica E, 2008, doi:10.1107/S1600536808027268).", "Measured: volume 11.64 Å³/atom (293 K, diffraction)."], "structure": {"cell": {"a": 10.416, "b": 7.284, "c": 6.878, "beta": 94.88}, "sites": [["C", "4e", 0.0409, 0.1762, 0.4658], ["C", "4e", 0.0858, 0.6457, 0.9966], ["C", "4e", 0.129, 0.0321, 0.462], ["C", "4e", 0.2643, 0.0767, 0.4257], ["H", "4e", 0.0736, 0.1857, 0.9407], ["H", "4e", 0.3726, 0.2406, 0.2967], ["H", "4e", 0.4313, 0.6773, 0.1791], ["H", "4e", 0.4581, 0.664, 0.8309], ["O", "4e", 0.2769, 0.2282, 0.3267], ["O", "4e", 0.3561, 0.5198, 0.9847], ["O", "4e", 0.4964, 0.7698, 0.7722], ["Br", "4e", 0.1916, 0.6431, 0.4874]], "relaxed_in": "r²SCAN+rVV10", "before_relaxation": {"source": "a measured one from the Crystallography Open Database", "space_group": "P2_1/c", "cell": {"a": 10.67, "b": 7.413, "c": 7.074, "beta": 92.74}, "sites": [["C", "4e", 0.0431, 0.1725, 0.4729], ["C", "4e", 0.0818, 0.6457, 0.9915], ["C", "4e", 0.1264, 0.0245, 0.4683], ["C", "4e", 0.2604, 0.0748, 0.4338], ["H", "4e", 0.0725, 0.2115, 0.9518], ["H", "4e", 0.3485, 0.2402, 0.3233], ["H", "4e", 0.4392, 0.7028, 0.178], ["H", "4e", 0.4701, 0.6214, 0.7651], ["O", "4e", 0.2741, 0.2252, 0.343], ["O", "4e", 0.3468, 0.522, 0.9876], ["O", "4e", 0.4931, 0.7172, 0.7105], ["Br", "4e", 0.1825, 0.6474, 0.4731]]}}, "notes_on_the_results": {"notes": ["The crystal's relaxation moved far from the starting structure.", "Its volume ends 7% smaller than in the measured structure from which it began. The calculation leaves out thermal and zero-point expansion.", "The strongest bonds, judged by their lengths, form separate C₈H₄O₄Br₂ and H₂O groups, and the shortest contact between those is H–O at 1.48 Å. Between atoms other than H it is O–O at 2.51 Å.", "No moments survive from a start with parallel spins.", "The band gap is direct, at Γ."]}, "run_times": {"relaxation_and_ground_state": ["The learned potential PET-MAD, first guess at the structure, which DFT may not use (48 atoms): 15 s on 4 vCPUs (Intel Xeon).", "r²SCAN+rVV10 single point, 2 runs (48 atoms, 24 k-points, spin-polarised): 9 to 12 s each on 16 vCPUs.", "r²SCAN+rVV10 relaxation, 6 runs (48 atoms): from 10 s (12 k-points, 6 steps) to 19 s (24 k-points, 12 steps) on 16 vCPUs, summing to 87 s.", "r²SCAN+rVV10 single point with band energies, 2 runs (48 atoms, 24 k-points): 9 s (bands at 11 k-points) and 12 s (bands at 51 k-points) on 16 vCPUs (AMD EPYC).", "Together these used 35 vCPU-minutes."]}}